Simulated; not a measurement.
{"formula": "Mg3Fe2O5", "space_group": "P-1", "property": "refractive index and optical absorption", "method": {"name": "r²SCAN+U by independent particles, moved to HSE06's gap, without excitons, local fields, phonons or spin–orbit coupling", "program": "dft", "known_error": "We have no test on magnets, and in our tests on 54 other crystals with direct gaps over 1.2 eV, it missed the refractive index measured below the gap by 3% on average."}, "notes": ["In a magnet one shift for all transitions is crude, and those within an ion's own shell, which colour many such crystals, are missing.", "The onsets share the error of HSE06's gap. In our tests on 44 magnetic insulators of 3d metals, HSE06 missed the measured gap, mostly an edge of absorption, by 0.7 eV on average, and was usually too wide.", "The remaining notes are on the crystal's structure and ground state.", "The crystal's structure is within 0.1 Å of space group C2/m.", "In our tests on oxides, the gap in r²SCAN with a U missed measured ones by 0.5 eV on average, and was about as often too wide as too narrow.", "r²SCAN+U can choose the wrong magnetic order, or give one to a crystal that really has none."], "caution": "The crystal's structure or ground state is in some doubt; see the notes after the results.", "structure": {"cell": {"a": 4.204, "b": 5.233, "c": 5.254, "alpha": 80.08, "beta": 65.77, "gamma": 66.64}, "sites": [["Mg", "1a", 0, 0, 0], ["Mg", "2i", 0.2025, 0.3952, 0.1967], ["Fe", "2i", 0.4016, 0.7956, 0.4025], ["O", "1d", 0.5, 0, 0], ["O", "2i", 0.0914, 0.2129, 0.6031], ["O", "2i", 0.2897, 0.6112, 0.8141]], "relaxed_in": "r²SCAN+U (U = 2.5 eV on Fe)", "starting_structure": "a calculated one from the Materials Project"}, "values": {"refractive_index_at_long_wavelengths": 1.91, "electronic_permittivity": 3.64, "refractive_index_at_589_nm": 1.95, "refractive_index_at_589_nm_by_polarisation": {"at 36° from c": 1.92, "at 53° from b": 1.95, "at 23° from a": 1.98}, "birefringence_at_long_wavelengths": 0.051, "birefringence_at_589_nm": 0.058, "abbe_number": 28, "onset_of_direct_absorption_at_1_per_μm_eV": 3.29, "onset_above_band_gap_eV": 0.28, "onset_of_direct_absorption_at_10_per_μm_eV": 5.49, "direct_absorption_at_589_nm_per_μm": 0, "efficiency_of_an_ideal_solar_cell_0.5_μm_thick_by_direct_absorption_percent": 1.8}, "ground_state": {"method": "r²SCAN+U", "program": "dft", "energy_above_hull_meV_per_atom": 16, "magnetic_order": "antiferromagnetic"}, "notes_on_the_results": {"notes": ["Every transition is moved up by 0.39 eV, which makes the least direct gap 3.04 eV, as in HSE06. That is also its band gap, to within 0.02 eV.", "The transition across r²SCAN+U's least direct gap is forbidden or nearly so: its Kane energy 2|p|²/m is under 0.01 eV. The first transition at that point whose mean Kane energy is 1 eV or more lies 2.34 eV higher.", "Some polarisation reaches 1 per μm at 3.28 eV, and at 4.58 eV all of them do, a spread of 1.31 eV. The first polarisation lies at 45° from b and the last at 31° from c, 74° apart. In between, the strongest absorption falls back to 0.35 per μm, at 4.16 eV.", "Up to 10 eV, the mean ε₂, smoothed by 0.1 eV, has 7 peaks, of which the lowest in energy and the most prominent are 0.36 at 3.4 eV, 3.2 at 6.0 eV, 3.2 at 6.9 eV and 3.1 at 8.2 eV.", "Sunlight (AM1.5G) offers 1.8 mA/cm² above the band gap of 3.02 eV, of which a film 500 nm thick on a mirror, with no reflection at its front, absorbs 0.7. With only the radiative loss of a perfect absorber with that gap, a film's efficiency would be 1.8%.", "The remaining notes are on the crystal's structure and ground state.", "Learned potentials relaxed some other structures of this formula and put them higher, and DFT didn't calculate them, so one may still be lower.", "The lowest calculated mixture of competing phases rests on the fitted energy of Fe, with which that metal's compounds are usually off by 0.1 eV for each of its atoms, and seldom by over 0.3. Alloys and other metal-rich compounds of Fe are left out in r²SCAN+U, and one of them might lower the mixture."]}, "run_times": {"this_property": ["HSE06 single point with band energies, 2 runs (20 atoms, 45 k-points, bands at 9 k-points, spin-polarised): 53 to 65 s each on 16 vCPUs (AMD EPYC).", "PBEsol+U single point, 2 runs (20 atoms, 18 k-points, spin-polarised): 8 to 10 s each on 4 vCPUs (AMD EPYC).", "PBEsol+U search for the lowest filling of the orbitals (20 atoms, 18 k-points, spin-polarised, light settings): 73 s on 4 vCPUs (AMD EPYC).", "r²SCAN+U single point with independent-particle optics (20 atoms, 320 k-points, 161 bands, k·p interpolation between the k-points, spin-polarised): 2.7 min on 16 vCPUs (AMD EPYC).", "r²SCAN+U single point with independent-particle optics (20 atoms, 320 k-points, 1 k-point for the optics, 49 empty bands, spin-polarised): 80 s on 16 vCPUs (AMD EPYC).", "Together these used 1.7 vCPU-hours."]}}